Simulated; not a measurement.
{"formula": "NdAlGe", "space_group": "I4_1md", "property": "sound speeds, the Debye temperature, and rough estimates of the thermal conductivity", "method": {"name": "Christoffel's equation for sound, starting from the crystal as relaxed in vdW-DF2", "program": "VASP 6.6.1", "run_in": "vdW-DF2", "by_quantity": ["Debye temperature, longitudinal speed of sound, transverse speed of sound: vdW-DF2, from the elastic constants"], "in_general": "The elastic constants, from strained cells in the ground state's own method, give the speeds and the Debye temperature. Cahill's model gives the conductivity of a glass, and Slack's formula a rough one for the crystal, with no scattering calculated and the anharmonicity guessed from Poisson's ratio. In our test on 51 measured crystals, with r²SCAN's elastic constants, Slack's was typically off by a factor of 2.6, either way. The ground state's own program gives the stresses. Our own scripts fit the elastic constants to them, and apply the published formulas.", "caveats": ["Our PAW files hold the 4f electrons of Nd in the core, as those of a trivalent ion, so its 4f moments and levels are left out unless a method treats that shell by name."]}, "caution": "Some of these results are doubtful; see the notes after them.", "values": {"longitudinal_sound_speed_of_a_polycrystal_in_km/s": 4.32, "shear_sound_speed_of_a_polycrystal_in_km/s": 2.48, "Debye_mean_of_the_sound_speeds_in_km/s": 2.74, "highest_sound_speed_in_any_direction_in_km/s": 4.86, "lowest_sound_speed_in_any_direction_in_km/s": 2.01, "acoustic_impedance_of_a_polycrystal_in_MRayl": 24.2, "Debye_temperature_from_the_elastic_constants_in_K": 282, "least_lattice_thermal_conductivity_at_300_K_by_Cahill's_model_in_W/(m_K)": 0.59, "lattice_thermal_conductivity_at_300_K_by_Slack's_formula_in_W/(m_K)": null}, "structure": {"cell": {"a": 4.404, "c": 14.901}, "sites": [["Nd", "4a", 0, 0, 0], ["Al", "4a", 0, 0, 0.4163], ["Ge", "4a", 0, 0, 0.5833]], "relaxed_in": "vdW-DF2", "starting_structure": "a calculated one from the Materials Project"}, "notes_on_the_results": {"notes": ["Sound, from the elastic constants by VASP's vdW-DF2: in a polycrystal 4.32 km/s lengthwise and 2.48 in shear, from a bulk modulus of 58.7 GPa, a shear modulus of 34.6 GPa and a density of 5.61 g/cm³. Its acoustic impedance is 24.2 MRayl.", "The three waves' speeds in km/s are 3.81, 2.95 and 2.57 along a; 4.86, 2.57 and 2.57 along c. Over all directions they range from 2.01 to 4.86.", "Debye temperature: 282 K, from a mean speed of 2.74 km/s, which is over the single crystal's directions and weights the slowest waves most.", "Cahill's model gives 0.59 W/(m K) at 300 K for the conductivity that its lattice would have as a glass, which is roughly the least that it could have.", "In vdW-DF2 it is a metal, whose electrons carry and scatter heat, so Slack's estimate is left out.", "A strain moves atoms by up to 0.16 Å, so a constant may depend on the strain's size."]}, "run_times": {"this_calculation": ["The learned potential PET-OMat, finite-difference Hessian to precondition DFT's relaxation, 5 runs (6 atoms): 12 to 17 s each on 4 vCPUs, summing to 70 s.", "VASP, vdW-DF2 relaxation in a fixed cell for the elastic constants, 5 runs (6 atoms, 15×15×15 k-mesh): from 5.4 min (2 steps) to 1.7 h (9 steps) on 16 vCPUs, summing to 2.6 h.", "VASP, vdW-DF2 single point for the elastic constants (6 atoms, 15×15×15 k-mesh): 3.0 min on 16 vCPUs (AMD EPYC).", "Together these used 42 vCPU-hours."]}}